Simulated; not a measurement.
{"formula": "Ba3Ag2Sn2", "space_group": "C2/m", "property": "relaxed structure and formation energy", "method": {"name": "r²SCAN", "program": "dft", "known_error": "On alloys and other crystals with few anions or none in our tests, it missed measured formation enthalpies by 0.05 eV per atom and volumes by 1.5% on average. Its competing phases and elements may have used any of our builds. Put on one zero, their energies agreed within 0.13 meV per atom in nine of ten, but about one magnetic run in fifty ended in another state."}, "notes": ["A learned potential took the relaxation's first steps, and DFT finished it. No distortion of lower symmetry was looked for, except any that an order of spins or orbitals brings, so the crystal may be unstable against one.", "The values with spin–orbit coupling rest on a further run, with no atom moved. All the others leave it out.", "The hull is built from a list of measured and predicted phases of these elements, in the same method. Most of those were relaxed by a learned potential and then loosely by DFT, which in a few left the potential's cell as it was.", "In our tests the cohesive energies of 22 transition metals missed by 0.4 eV per atom on average, and a compound carries its elements' errors in proportion.", "The states at the Fermi level are averaged over about 0.1 eV.", "A label such as Ba1 counts that element's sites, in the structure's order.", "The formation energy is relative to bcc Ba, fcc Ag and grey Sn.", "Our list of phases has no other structure of this formula, so none was compared.", "r²SCAN puts grey tin, the reference for Sn, about 0.1 eV per atom too far below white tin, the metal (against the real difference in Mehl et al., arXiv:2010.07168). So a metal's formation energy can be about 0.1 eV too high for each Sn atom, as our fit to measured intermetallics also finds, with a wide scatter. That changes its energy above the hull only where elemental Sn is a competing phase."], "structure": {"cell": {"a": 12.571, "b": 5.027, "c": 8.403, "beta": 109.67}, "sites": [["Ba", "2a", 0, 0, 0], ["Ba", "4i", 0.1783, 0, 0.6437], ["Ag", "4i", 0.3091, 0, 0.0703], ["Sn", "4i", 0.4729, 0, 0.6574]], "relaxed_in": "r²SCAN", "before_relaxation": {"source": "a calculated one from the Alexandria database", "space_group": "C2/m", "cell": {"a": 12.571, "b": 5.091, "c": 8.438, "beta": 109.54}, "sites": [["Ba", "2a", 0, 0, 0], ["Ba", "4i", 0.1771, 0, 0.6421], ["Ag", "4i", 0.3095, 0, 0.0702], ["Sn", "4i", 0.4721, 0, 0.6582]]}}, "values": {"formation_energy_eV_per_atom": -0.556, "energy_above_hull_meV_per_atom": 52, "cohesive_energy_eV_per_atom": 3.18, "band_gap_eV": 0.0, "states_at_fermi_level_per_eV_per_atom": 0.57, "unenhanced_sommerfeld_coefficient_mJ_per_K2_per_mol_of_atoms": 1.36, "density_g_per_cm3": 5.75, "volume_Å3_per_atom": 35.71, "magnetic_order": "none", "formation_energy_with_spin_orbit_eV_per_atom": -0.558, "band_gap_with_spin_orbit_eV": 0.0, "states_at_fermi_level_with_spin_orbit_per_eV_per_atom": 0.57, "dimensions_of_bonding": 3, "is_polar": false, "nearest_neighbours_Å": {"Ag–Sn": 2.92, "Ba–Ag": 3.4}, "neighbours": {"Ba1": "6 Ag (4 at 3.66 and 2 at 3.73 Å) and 4 Sn at 3.75 Å", "Ba2": "3 Ag (1 at 3.40 and 2 at 3.44 Å), 5 Sn (2 at 3.62, 2 at 3.63 and 1 at 3.67 Å) and 4 Ba (2 at 4.28, 1 at 4.30 and 1 at 4.32 Å)", "Ag": "1 Sn at 2.92 Å, 2 Ag at 2.96 Å and 6 Ba at 3.40 to 3.73 Å", "Sn": "1 Ag at 2.92 Å, 1 Sn at 2.95 Å (Ag–Sn–Sn 105°) and 7 Ba at 3.62 to 3.75 Å"}, "lowest_mixture_of_other_formulas": [{"formula": "BaSn", "space_group": "Cmcm", "share_of_atoms": 0.571, "formation_energy_eV_per_atom": -0.846, "structure_is_from": "the Materials Project"}, {"formula": "BaAg2", "space_group": "P6/mmm", "share_of_atoms": 0.429, "formation_energy_eV_per_atom": -0.291, "structure_is_from": "the Materials Project"}], "energy_above_that_mixture_meV_per_atom": 52}, "notes_on_the_results": {"notes": ["The BaAg₂ in the mixture lies 7 meV per atom below a measured form, which is in space group Imma (COD 2009180).", "The relaxed crystal is itself among the listed phases, one from Alexandria.", "No lower state came from starting with parallel or opposed spins."]}, "run_times": {"relaxation_and_ground_state": ["The learned potential PET-MAD, first guess at the structure, which DFT may not use (7 atoms): 11 s on 4 vCPUs (Intel Xeon).", "r²SCAN single point, 9 runs (7 atoms): from 12 s (135 k-points, light settings) to 35 s (135 k-points, spin-polarised, light settings) on 4 vCPUs (Intel Xeon), summing to 3.2 min.", "r²SCAN single point, 4 runs (14 atoms, spin-polarised, light settings): from 10 s (81 k-points) to 14 s (60 k-points) on 16 vCPUs, summing to 47 s.", "r²SCAN relaxation, 2 runs (7 atoms): 11 s (392 k-points, 4 steps) and 27 s (200 k-points, 6 steps) on 16 vCPUs (AMD EPYC).", "r²SCAN single point with band energies (7 atoms, 200 k-points, bands at 239 k-points): 23 s on 16 vCPUs (Intel Xeon).", "r²SCAN single point with density of states (7 atoms, 72 k-points, 576-point k-mesh for the density of states): 5 s on 16 vCPUs (AMD EPYC).", "r²SCAN+SOC single point with density of states (7 atoms, 72 k-points, 576-point k-mesh for the density of states): 41 s on 16 vCPUs (Intel Xeon).", "Together these used 55 vCPU-minutes."]}}